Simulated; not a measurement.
{"formula": "La2Fe2I", "space_group": "P6_3/mmc", "property": "surface energy and work function", "of": {"face": "(1 0 -1 3)", "termination": "LaFe, with LaFe at 0.47 Å and I at 0.73 Å beneath it as cut"}, "method": {"name": "r²SCAN+rVV10 on a slab", "program": "dft", "known_error": "In our r²SCAN tests on four faces of Fe and Ni, work functions were 0.25 to 1.0 eV too low, and Fe's mean surface energy matched measurement; other magnets' are untested."}, "notes": ["The surface stress is rough: in our test on one face of a metal, it went from 0.8 to 1.9 N/m with the mesh and the thickness.", "The moments are sizes, for each element's outermost atoms, however deep those lie. Each is within a sphere whose radius is about 0.4 of its atom's shortest bond, so a change in that bond at the face changes the value by that alone.", "The cut breaks 11.6 La–Fe (3.05 to 3.10 Å), 6.9 La–I (3.50 to 3.51 Å), 3.5 Fe–Fe (2.39 to 2.40 Å) and 1.2 La–La (3.84 Å) bonds per nm², for the two new faces together.", "The slab is bare and stoichiometric. A learned potential (PET-OMat) chose its cut and starting positions, from which r²SCAN+rVV10 relaxed it. A reconstruction may have been missed, and no other thickness was tried.", "The values leave out spin–orbit coupling.", "The remaining notes are on the crystal's structure and ground state.", "A non-collinear magnetic order, of which none was calculated, may be lower.", "r²SCAN+rVV10 can give a metal moments that are too large, or that the real one lacks, and can choose the wrong order.", "r²SCAN puts the magnetic metals Cr, Fe and Co too low in energy beside many of their compounds, so this crystal's energy above the hull may be too high."], "caution": "Some of these results are doubtful; see the notes after them.", "values": {"surface_energy_J_per_m2": 1.04, "work_function_eV": 2.89, "tensile_surface_stress_averaged_over_directions_N_per_m": 0.4, "outer_atoms_move_out_from_slab_middle_A": {"La": -0.09, "Fe": 0.07}, "moment_within_spheres_of_topmost_atoms_μB": {"Fe": 2.69}, "their_moment_within_spheres_in_the_crystal_μB": {"Fe": 2.33}}, "structure": {"cell": {"a": 4.14, "c": 17.938}, "sites": [["La", "4e", 0, 0, 0.107], ["Fe", "4f", "1/3", "2/3", 0.5027], ["I", "2c", "1/3", "2/3", 0.25]], "relaxed_in": "r²SCAN+rVV10", "starting_structure": "a measured one from the Crystallography Open Database", "slab": {"atoms": 80, "thickness_A": 12.3, "surface_cell": {"a": 8.25, "b": 21.02, "gamma": 95.2}}}, "ground_state": {"method": "r²SCAN+rVV10", "program": "dft", "energy_above_hull_meV_per_atom": 71, "magnetic_order": "antiferromagnetic"}, "notes_on_the_results": {"notes": ["Relaxing forms new La–Fe bonds of 2.14 Å in place of severed ones.", "The slab was started in the crystal's magnetic order, and no other was tried at the face. Some Fe atoms near a face lost over 1.5 μB. That may be real, but the run may also have settled in a higher state, which would make its values false.", "Another cut of this face gives 1.05 J/m².", "The remaining notes are on the crystal's structure and ground state.", "In its magnetic order, a distortion strains the crystal by up to 0.8% and shifts atoms by up to 0.01 Å, which is averaged out in the structure that is given."]}, "run_times": {"this_property": ["The learned potential PET-OMat, first guess at the structure, which DFT may not use (20 atoms): 8 s on 4 vCPUs (Intel Xeon).", "The learned potential PET-OMat, screening and relaxations of candidate slabs, 3 runs (at most 96 atoms): from 1.9 min to 3.0 min (both of those: 1 face) on 16 vCPUs, summing to 7.0 min.", "r²SCAN+rVV10 relaxation in a fixed cell, 3 runs (40 atoms, spin-polarised, cell with vacuum): from 7.4 min (30 k-points, 5 steps) to 9.2 min (18 k-points, 8 steps) on 16 vCPUs (AMD EPYC), summing to 25 min.", "r²SCAN+rVV10 relaxation in a fixed cell, 2 runs (80 atoms, 10 k-points, spin-polarised, cell with vacuum, 8 steps): 4.9 to 5.8 min each on 32 vCPUs (AMD EPYC).", "r²SCAN+rVV10 single point, 8 runs (spin-polarised): from 96 s (20 atoms, 468 k-points) to 13 min (80 atoms, 21 k-points, cell with vacuum) on 16 vCPUs (AMD EPYC), summing to 52 min.", "Together these used 28 vCPU-hours.", "These runs were for 5 cuts of its faces together."]}}